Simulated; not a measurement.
{"formula": "C18H20N4", "space_group": "P-1", "property": "electric field gradients and quadrupole couplings", "method": {"name": "r²SCAN+rVV10", "program": "dft", "known_error": "In our tests on 74 crystals, 83 quadrupole couplings of various elements lay typically 10% from the measured ones, and within 25% four times in five, though small ones can be far off."}, "notes": ["The gradients are for atoms at rest. Vzz is the tensor's principal value of largest size. A coupling is the size of eQVzz/h, for the isotope's tabulated quadrupole moment Q (Stone, IAEA, INDC(NDS)-0833, 2021). A site's number counts its element's sites in the structure's order.", "Our tests had no ²H, and no ¹⁴N in a molecule. Where water or a CH₃, NH₃ or NH₄ group turns, a measured coupling is an average, and can be far smaller.", "The remaining notes are on the crystal's structure and ground state.", "In a crystal of molecules, the gap in r²SCAN+rVV10 was typically 35 to 45% narrower than by G₀W₀ in our tests."], "structure": {"cell": {"a": 5.529, "b": 8.239, "c": 8.733, "alpha": 72.75, "beta": 75.86, "gamma": 85.79}, "sites": [["C", "2i", 0.0149, 0.2945, 0.0117], ["C", "2i", 0.0714, 0.104, 0.2657], ["C", "2i", 0.1404, 0.2516, 0.1373], ["C", "2i", 0.1235, 0.9921, 0.7365], ["C", "2i", 0.1797, 0.809, 0.9795], ["C", "2i", 0.3074, 0.6332, 0.5003], ["C", "2i", 0.3253, 0.7666, 0.1063], ["C", "2i", 0.4476, 0.5972, 0.3396], ["C", "2i", 0.4677, 0.5883, 0.6263], ["H", "2i", 0.0612, 0.4065, 0.9074], ["H", "2i", 0.1683, 0.0635, 0.3646], ["H", "2i", 0.1802, 0.1094, 0.6389], ["H", "2i", 0.134, 0.5594, 0.5503], ["H", "2i", 0.2878, 0.332, 0.1361], ["H", "2i", 0.255, 0.7676, 0.4742], ["H", "2i", 0.365, 0.613, 0.7414], ["H", "2i", 0.3645, 0.332, 0.4186], ["H", "2i", 0.3868, 0.3198, 0.7122], ["H", "2i", 0.4693, 0.8588, 0.0906], ["N", "2i", 0.2497, 0.9504, 0.8548], ["N", "2i", 0.2871, 0.6299, 0.2248]], "relaxed_in": "r²SCAN+rVV10", "starting_structure": "a measured one from the Crystallography Open Database"}, "values": {"sites": {"C1": {"Vzz_1e21_V_per_m2": 3.18, "asymmetry": 0.05}, "C2": {"Vzz_1e21_V_per_m2": 2.95, "asymmetry": 0.19}, "C3": {"Vzz_1e21_V_per_m2": 3.79, "asymmetry": 0.05}, "C4": {"Vzz_1e21_V_per_m2": 2.89, "asymmetry": 0.51}, "C5": {"Vzz_1e21_V_per_m2": 2.77, "asymmetry": 0.51}, "C6": {"Vzz_1e21_V_per_m2": -0.6, "asymmetry": 0.62}, "C7": {"Vzz_1e21_V_per_m2": 3.69, "asymmetry": 0.08}, "C8": {"Vzz_1e21_V_per_m2": 1.93, "asymmetry": 0.2}, "C9": {"Vzz_1e21_V_per_m2": -0.41, "asymmetry": 0.31}, "H1": {"Vzz_1e21_V_per_m2": 2.88, "asymmetry": 0.03, "isotope": "2H", "quadrupole_coupling_size_MHz": 0.199, "highest_NQR_line_MHz": 0.15}, "H2": {"Vzz_1e21_V_per_m2": 2.9, "asymmetry": 0.06, "isotope": "2H", "quadrupole_coupling_size_MHz": 0.201, "highest_NQR_line_MHz": 0.154}, "H3": {"Vzz_1e21_V_per_m2": 2.81, "asymmetry": 0.08, "isotope": "2H", "quadrupole_coupling_size_MHz": 0.194, "highest_NQR_line_MHz": 0.149}, "H4": {"Vzz_1e21_V_per_m2": 2.65, "asymmetry": 0.01, "isotope": "2H", "quadrupole_coupling_size_MHz": 0.183, "highest_NQR_line_MHz": 0.138}, "H5": {"Vzz_1e21_V_per_m2": 2.84, "asymmetry": 0.05, "isotope": "2H", "quadrupole_coupling_size_MHz": 0.196, "highest_NQR_line_MHz": 0.15}, "H6": {"Vzz_1e21_V_per_m2": 2.78, "asymmetry": 0.02, "isotope": "2H", "quadrupole_coupling_size_MHz": 0.192, "highest_NQR_line_MHz": 0.145}, "H7": {"Vzz_1e21_V_per_m2": 2.73, "asymmetry": 0.01, "isotope": "2H", "quadrupole_coupling_size_MHz": 0.189, "highest_NQR_line_MHz": 0.142}, "H8": {"Vzz_1e21_V_per_m2": 2.73, "asymmetry": 0.01, "isotope": "2H", "quadrupole_coupling_size_MHz": 0.189, "highest_NQR_line_MHz": 0.142}, "H9": {"Vzz_1e21_V_per_m2": 2.52, "asymmetry": 0.04, "isotope": "2H", "quadrupole_coupling_size_MHz": 0.174, "highest_NQR_line_MHz": 0.133}, "H10": {"Vzz_1e21_V_per_m2": 2.48, "asymmetry": 0.06, "isotope": "2H", "quadrupole_coupling_size_MHz": 0.171, "highest_NQR_line_MHz": 0.131}, "N1": {"Vzz_1e21_V_per_m2": -9.79, "asymmetry": 0.33, "Vzz_axis": "at 58° to its shortest bond (to C)", "isotope": "14N", "quadrupole_coupling_size_MHz": 4.84, "highest_NQR_line_MHz": 4.03}, "N2": {"Vzz_1e21_V_per_m2": -9.32, "asymmetry": 0.38, "Vzz_axis": "at 51° to its shortest bond (to C)", "isotope": "14N", "quadrupole_coupling_size_MHz": 4.61, "highest_NQR_line_MHz": 3.89}}}, "ground_state": {"method": "r²SCAN+rVV10", "program": "dft", "energy_above_hull_meV_per_atom": 184, "magnetic_order": "none"}, "notes_on_the_results": {"notes": ["By Löwdin's projections, N1's p orbital along the axis of Vzz holds 1.62 electrons, and the two across it 1.14 each on average; N2's p orbital along the axis of Vzz holds 1.60 electrons, and the two across it 1.14 each on average. These counts move charge from anions to cations, so they compare only between sites with like neighbours, and to about 0.03 electron. In our tests such counts followed large changes of a gradient, but not always those of about 10%.", "The remaining notes are on the crystal's structure and ground state.", "Its volume ends 7% smaller than in the measured structure from which it began. The calculation leaves out thermal and zero-point expansion."]}, "run_times": {"this_property": ["r²SCAN+rVV10 single point with electric field gradients (42 atoms, 112 k-points): 12 s on 16 vCPUs (AMD EPYC).", "r²SCAN+rVV10 single point (42 atoms, 112 k-points): 16 s on 16 vCPUs (AMD EPYC).", "Together these used 7.5 vCPU-minutes."]}}